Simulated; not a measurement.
{"material": "Hf0.5Zr0.5O2 with uncompensated vacancies on 1.56% of the O sites, as a (111) film at -2% biaxial strain", "series": ["Hf0.5Zr0.5O2 with n uncompensated anion vacancies, in a cell of 32 formula units, as a (111) film at -2% strain: the number n changes", "Hf0.5Zr0.5O2 with 1 uncompensated anion vacancy, in a cell of 32 formula units, as a (111) film: the strain changes", "Fluorite oxides with 1 uncompensated anion vacancy, in a cell of 32 formula units, as a (111) film at -2% strain: the host changes"], "method": "Plane-wave PAW DFT in our DFT code, with static nuclei, in a neutral periodic cell of 32 formula units, Hf16Zr16O63. Structures were searched with the learned potential PET-MAD, which also proposed the steps, and relaxed on r²SCAN+rVV10's forces at the k-point (¼, ¼, ¼). Values in r²SCAN, PBEsol and LDA are each relaxed again in that functional, on its own lattice, and HSE06's are single points on the r²SCAN+rVV10 structures. Energies, gaps and charges are taken on four k-points that include Γ, after a search for lower electronic states, which also tries spin in the main method, and in the others if the gap is narrow. A gap is between the last filled and the first empty level there, a defect's included. The smooth cutoff is centred at 570 eV, or 510 eV in HSE06. The film is a bulk cell with no surfaces, whose plane is held at this strain from the same composition's stress-free polar phase (positive is tensile). It can stretch and shear out of that plane. The polar phase's long axis is a, its polar and spacer layers alternate along b, and its polar axis is c. Space groups are those of the pure oxides. The starting state was tested for a plateau by relaxing its atoms further, towards 0.001 eV/Å, and then its cell if they moved, and any fall of over 0.5 meV per formula unit was kept. The reversed states and any minimum on a route weren't tested so. The cations are in one fixed quasi-random arrangement. Coordinations are Hoppe's effective ones, with their weighted bond lengths. The dopants' and vacancies' sites aren't searched again in the reversed state, so it can differ in energy. Uniform reversal is a climbing elastic band on which the rows of anions along c are held in step, as is the ions' net shift along a and b. The atoms are otherwise free. A barrier is its top over the starting state. That top wasn't tested for a second unstable direction, so a lower way may lie beside it. The polarisation is half the charge that a reversal moves along c, by Berry phases. Those phases, and the images' and the reversed state's energies, are at (¼, ¼, ¼). The steepest slope is the field along c at which the band's own path would run downhill throughout. Nothing is relaxed in a field, so it only estimates the intrinsic coercive field. Real films switch by nuclei and moving walls, at lower fields. The free path holds no atoms, and its barrier depends on the cell's size. It was searched with PET-MAD, on which its way between the saddles rests. The other methods have only the saddle that is highest in the main one. PET-MAD would relax an uncompensated vacancy as a charged one, so it searched with those filled, and DFT refined the summits with them empty. So a path that begins at such a vacancy wasn't looked for.", "known_errors": ["The checks against measurements give mean differences, for r²SCAN+rVV10 unless another method is named. Our marks were set beforehand. A value's is in brackets, and changes between compositions or stresses have to be within 50% of their size, with 80% going the right way.", "The polarisation by the tetragonal route, against spontaneous ones inferred from Y-doped HfO2 films: 12% off on 3 values (mark 20%). This met our marks.", "That polarisation, against √3 times the remanent one of (111) HfO2 films with Ce, Y or Zr: 2.1 times as large on 5 values (mark 20%); the changes are 46% off; 2 of 2 go the right way. This missed our marks. A remanent value counts only the part of a film that is polar and switches.", "The steepest slope of a uniform reversal's energy against its polarisation, on the route where it's least, against the coercive fields along c of (111) HfO2 films with Ce, Y or Zr: 7.7 times as large on 5 values (mark 50%). This missed our marks. Films switch by nuclei and moving walls.", "Barriers have no measured values. Other dopants weren't checked, nor the effects of vacancies or strain.", "VASP's r²SCAN+rVV10 differs by 4% on 22 barriers (of 74 meV per formula unit on average).", "In undoped crystals, on 24 barriers (of 106 meV per formula unit on average), the differences from the RPA are 5% for r²SCAN+rVV10, 7% for r²SCAN, 5% for PBEsol, 9% for LDA and 12% for HSE06.", "The free path is searched twice, the second time harder, and the lower sound one is kept. ", "Our DFT code warns that the Berry phases' mesh is coarse, but 2×2×4 k-points changed 15 polarisations by 0.3% at most.", "Another quasi-random arrangement of the dopants changed 48 uniform barriers by 11% on average, and 37 meV per formula unit at most."], "starting_state": {"r²SCAN+rVV10": {"a_b_c_A": [5.202, 5.007, 5.021], "angles_deg": [88.4, 88.6, 88.6], "volume_per_cation_site_A3": 32.67, "by_element": {"Hf": {"coordination": 6.8, "bond_A": 2.118, "bader_charge_e": 2.72}, "Zr": {"coordination": 6.6, "bond_A": 2.128, "bader_charge_e": 2.61}, "O": {"coordination": 3.4, "bond_A": 2.122, "bader_charge_e": -1.35}}, "mean_anion_shifts_from_fluorite_A": {"tetragonal_along_a": 0.357, "polar_along_c": 0.309, "antipolar_along_c": 0.303}, "mean_stress_in_the_plane_GPa": -8.5}, "gap_eV": {"r²SCAN+rVV10": 1.73, "HSE06": 2.37}}, "uniform_reversal": {"by the tetragonal structure": {"motion": "The threefold oxygens go back through their fluorite sites, and the same layers end polar.", "barrier_meV_per_formula_unit": {"r²SCAN+rVV10": 54.2, "r²SCAN": 50.3, "PBEsol": 51.3, "LDA": 51.6, "HSE06": 45.3}, "polarisation_uC_per_cm2": {"r²SCAN+rVV10": 59.0, "r²SCAN": 56.7, "PBEsol": 59.3, "LDA": 61.7}, "steepest_slope_as_a_field_there_and_back_MV_per_cm": {"r²SCAN+rVV10": [11.4, 12.4], "r²SCAN": [10.0, 11.2], "PBEsol": [11.1, 12.2], "LDA": [12.0, 12.9]}, "reversed_state's_energy_meV_per_formula_unit": {"r²SCAN+rVV10": 2.4, "r²SCAN": 2.8, "PBEsol": 2.5, "LDA": 2.2}, "r²SCAN+rVV10": {"band": "It began as a straight one by the undistorted tetragonal structure, since a band by way of the relaxed tetragonal minimum was higher.", "polarisation_normal_to_the_film_uC_per_cm2": 35.3, "anions'_mean_travel_against_the_cations_A": 0.622, "effective_charge_of_an_anion_over_that_travel_e": -1.97, "images": {"charge_switched_uC_per_cm2": [0.0, 6.1, 13.0, 22.1, 32.8, 44.7, 57.7, 72.7, 85.5, 95.1, 103.7, 111.2, 118.1], "energy_meV_per_formula_unit": [0.0, 5.1, 19.4, 38.9, 48.2, 40.5, 32.3, 44.3, 54.5, 46.3, 27.1, 9.4, 2.4], "largest_force_left_eV_per_A": 0.07}}, "top": {"r²SCAN+rVV10": {"a_b_c_A": [5.216, 5.036, 5.057], "angles_deg": [87.7, 88.1, 88.1], "volume_per_cation_site_A3": 33.15, "by_element": {"Hf": {"coordination": 6.2, "bond_A": 2.109, "bader_charge_e": 2.73}, "Zr": {"coordination": 6.3, "bond_A": 2.128, "bader_charge_e": 2.62}, "O": {"coordination": 3.2, "bond_A": 2.118, "bader_charge_e": -1.36}}, "mean_anion_shifts_from_fluorite_A": {"tetragonal_along_a": 0.305, "polar_along_c": -0.134, "antipolar_along_c": -0.105}, "mean_stress_in_the_plane_GPa": -5.8}, "gap_eV": {"r²SCAN+rVV10": 1.67, "HSE06": 2.35}}}, "with the layers changing roles": {"motion": "The spacer layers turn polar as the polar ones turn into spacers. Halfway is the Pbcn structure, or the tetragonal one where the antipolar shift vanishes.", "barrier_meV_per_formula_unit": {"r²SCAN+rVV10": 47.7, "r²SCAN": 43.6, "PBEsol": 45.5, "LDA": 45.6, "HSE06": 39.1}, "polarisation_uC_per_cm2": {"r²SCAN+rVV10": 58.0, "r²SCAN": 55.7, "PBEsol": 58.4, "LDA": 60.8}, "steepest_slope_as_a_field_there_and_back_MV_per_cm": {"r²SCAN+rVV10": [11.3, 8.7], "r²SCAN": [10.2, 7.7], "PBEsol": [11.2, 8.4], "LDA": [11.8, 8.9]}, "reversed_state's_energy_meV_per_formula_unit": {"r²SCAN+rVV10": 9.6, "r²SCAN": 9.9, "PBEsol": 10.1, "LDA": 9.1}, "antipolar_shift_near_halfway_A": {"r²SCAN+rVV10": 0.02, "r²SCAN": 0.02, "PBEsol": 0.02, "LDA": 0.02}, "r²SCAN+rVV10": {"polarisation_normal_to_the_film_uC_per_cm2": 34.7, "anions'_mean_travel_against_the_cations_A": 0.603, "effective_charge_of_an_anion_over_that_travel_e": -1.99, "images": {"charge_switched_uC_per_cm2": [0.0, 10.7, 21.1, 32.8, 40.3, 48.0, 54.8, 62.3, 69.1, 76.5, 83.4, 101.3, 116.1], "energy_meV_per_formula_unit": [0.0, 13.7, 36.7, 48.0, 44.6, 37.3, 32.7, 33.5, 38.3, 44.3, 46.7, 28.8, 9.6], "largest_force_left_eV_per_A": 0.07}}, "top": {"r²SCAN+rVV10": {"a_b_c_A": [5.22, 5.044, 5.061], "angles_deg": [87.6, 88.0, 88.0], "volume_per_cation_site_A3": 33.24, "by_element": {"Hf": {"coordination": 6.3, "bond_A": 2.109, "bader_charge_e": 2.73}, "Zr": {"coordination": 6.2, "bond_A": 2.128, "bader_charge_e": 2.62}, "O": {"coordination": 3.2, "bond_A": 2.119, "bader_charge_e": -1.36}}, "mean_anion_shifts_from_fluorite_A": {"tetragonal_along_a": 0.306, "polar_along_c": 0.13, "antipolar_along_c": 0.105}, "mean_stress_in_the_plane_GPa": -5.0}, "gap_eV": {"r²SCAN+rVV10": 1.6, "HSE06": 2.28}}}, "across the cation planes": {"motion": "The threefold oxygens go on through a plane of cations, by the Pbcm structure. That moves charge the opposite way to the other two routes.", "barrier_meV_per_formula_unit": {"r²SCAN+rVV10": 123.2, "r²SCAN": 137.9, "PBEsol": 124.1, "LDA": 116.5, "HSE06": 155.3}, "polarisation_uC_per_cm2": {"r²SCAN+rVV10": 64.1, "r²SCAN": 65.8, "PBEsol": 64.1, "LDA": 63.7}, "steepest_slope_as_a_field_there_and_back_MV_per_cm": {"r²SCAN+rVV10": [14.0, 13.8], "r²SCAN": [16.4, 15.9], "PBEsol": [17.5, 16.0], "LDA": [16.7, 15.7]}, "reversed_state's_energy_meV_per_formula_unit": {"r²SCAN+rVV10": 2.9, "r²SCAN": 3.2, "PBEsol": 2.8, "LDA": 2.8}, "r²SCAN+rVV10": {"polarisation_normal_to_the_film_uC_per_cm2": 38.3, "anions'_mean_travel_against_the_cations_A": 0.653, "effective_charge_of_an_anion_over_that_travel_e": -2.03, "images": {"charge_switched_uC_per_cm2": [0.0, 6.3, 15.8, 29.9, 46.6, 64.3, 81.9, 98.1, 112.0, 121.6, 128.2], "energy_meV_per_formula_unit": [0.0, 5.4, 26.4, 65.7, 106.3, 123.3, 107.2, 68.7, 30.5, 9.0, 2.9], "largest_force_left_eV_per_A": 0.08}}, "top": {"r²SCAN+rVV10": {"a_b_c_A": [5.229, 4.976, 4.924], "angles_deg": [89.9, 89.3, 88.6], "volume_per_cation_site_A3": 32.02, "by_element": {"Hf": {"coordination": 6.1, "bond_A": 2.104, "bader_charge_e": 2.71}, "Zr": {"coordination": 6.0, "bond_A": 2.119, "bader_charge_e": 2.6}, "O": {"coordination": 3.1, "bond_A": 2.099, "bader_charge_e": -1.35}}, "mean_anion_shifts_from_fluorite_A": {"tetragonal_along_a": 0.384, "polar_along_c": 0.624, "antipolar_along_c": 0.624}, "mean_stress_in_the_plane_GPa": -5.6}, "gap_eV": {"r²SCAN+rVV10": 2.21, "HSE06": 2.85}}}}, "easiest_uniform_route": {"r²SCAN+rVV10": "with the layers changing roles", "r²SCAN": "with the layers changing roles", "PBEsol": "with the layers changing roles", "LDA": "with the layers changing roles", "HSE06": "with the layers changing roles"}, "lowest_free_path_found": {"search": "PET-MAD relaxed 14 paths, towards 3 reversed states. The one that was kept, by its r²SCAN+rVV10 top, began as the route across the cation planes, taken by single rows of oxygen. It has 8 high summits in PET-MAD, of which r²SCAN+rVV10 refined 2.", "barrier_meV_per_formula_unit": {"r²SCAN+rVV10": 27.3, "r²SCAN": 29.3, "PBEsol": 25.9, "LDA": 26.9, "HSE06": 30.8}, "PET-MAD": {"deepest_well_on_the_way_under_both_polar_states_meV_per_formula_unit": 21}, "r²SCAN+rVV10": {"barrier_eV_per_cell": 0.87, "barrier_over_the_lowest_uniform_one": 0.57, "rows_of_oxygen_at_the_top": {"under a fifth of the way": 4, "on their way": 4, "over four fifths of the way": 0}}, "top": {"r²SCAN+rVV10": {"a_b_c_A": [5.175, 5.029, 5.051], "angles_deg": [87.9, 88.6, 88.7], "volume_per_cation_site_A3": 32.83, "by_element": {"Hf": {"coordination": 6.7, "bond_A": 2.12, "bader_charge_e": 2.72}, "Zr": {"coordination": 6.4, "bond_A": 2.13, "bader_charge_e": 2.6}, "O": {"coordination": 3.4, "bond_A": 2.122, "bader_charge_e": -1.35}}, "mean_anion_shifts_from_fluorite_A": {"tetragonal_along_a": 0.352, "polar_along_c": 0.435, "antipolar_along_c": 0.431}, "mean_stress_in_the_plane_GPa": -5.5}, "gap_eV": {"r²SCAN+rVV10": 1.93, "HSE06": 2.57}}}, "changes": {"from": "Hf0.5Zr0.5O2 with uncompensated vacancies on 1.56% of the O sites, as a (111) film at 0% biaxial strain", "the barrier to uniform reversal by the tetragonal structure, in meV per formula unit": {"r²SCAN+rVV10": -6.9, "r²SCAN": -9.5, "PBEsol": -7.5, "LDA": -5.2, "HSE06": -12.7, "methods_agree_on_the_sign": "yes"}, "the barrier to uniform reversal with the layers changing roles, in meV per formula unit": {"r²SCAN+rVV10": -13.4, "r²SCAN": -16.3, "PBEsol": -13.4, "LDA": -11.2, "HSE06": -19.1, "methods_agree_on_the_sign": "yes"}, "the barrier to uniform reversal across the cation planes, in meV per formula unit": {"r²SCAN+rVV10": -20.2, "r²SCAN": -19.0, "PBEsol": -21.9, "LDA": -25.9, "HSE06": -20.2, "methods_agree_on_the_sign": "yes"}, "the barrier on the lowest free path found, in meV per formula unit": {"r²SCAN+rVV10": -31.6, "r²SCAN": -28.8, "PBEsol": -30.6, "LDA": -26.0, "HSE06": -25.8, "methods_agree_on_the_sign": "yes", "note": "The two paths lead to different reversed states, by different routes, which the methods can rank differently."}, "the polarisation that reverses by the tetragonal structure, in μC/cm²": {"r²SCAN+rVV10": 4.3, "r²SCAN": 4.1, "PBEsol": 4.0, "LDA": 4.0, "methods_agree_on_the_sign": "yes"}, "the polarisation that reverses across the cation planes, in μC/cm²": {"r²SCAN+rVV10": -2.2, "r²SCAN": -2.1, "PBEsol": -2.0, "LDA": -2.0, "methods_agree_on_the_sign": "yes"}}, "r²SCAN+rVV10_structure_at_the_top_with_the_layers_changing_roles": {"cell_A": [[10.435, 0.208, 0.212], [0.146, 10.085, 0.212], [0.146, 0.208, 10.118]], "fractional_positions": {"Hf": "0.0064 0.9981 0.0099; 0.0045 0.9990 0.5099; 0.9895 0.2431 0.7549; 0.0039 0.4986 0.5082; 0.9893 0.7414 0.2570; 0.2597 0.2515 0.5159; 0.2630 0.7482 0.5141; 0.4914 0.2450 0.2584; 0.4881 0.2442 0.7577; 0.5035 0.4990 0.0107; 0.5069 0.4993 0.5089; 0.4932 0.7426 0.2576; 0.7427 0.0074 0.7620; 0.7602 0.2476 0.0127; 0.7576 0.2494 0.5154; 0.7601 0.7520 0.0172", "Zr": "0.9902 0.2435 0.2567; 0.0043 0.5024 0.0032; 0.9952 0.7424 0.7619; 0.2453 0.0083 0.2679; 0.2420 0.0074 0.7619; 0.2562 0.2514 0.0174; 0.2429 0.5063 0.2619; 0.2447 0.5081 0.7652; 0.2588 0.7575 0.0232; 0.5063 0.0015 0.0112; 0.5054 0.9994 0.5108; 0.4892 0.7447 0.7594; 0.7447 0.0075 0.2643; 0.7442 0.5060 0.2623; 0.7448 0.5063 0.7647; 0.7607 0.7496 0.5173", "O": "0.1433 0.1278 0.1374; 0.1022 0.1334 0.3890; 0.1424 0.1385 0.6383; 0.1010 0.1336 0.8887; 0.0911 0.3845 0.1589; 0.1619 0.3912 0.4108; 0.0873 0.3919 0.6602; 0.1626 0.3974 0.9142; 0.1406 0.6280 0.1299; 0.1040 0.6351 0.3888; 0.1469 0.6444 0.6469; 0.0952 0.8813 0.1565; 0.1644 0.8913 0.4149; 0.0855 0.8978 0.6643; 0.1580 0.8823 0.9040; 0.3955 0.1198 0.1406; 0.3523 0.1192 0.3903; 0.3939 0.1173 0.6397; 0.3502 0.1208 0.8894; 0.3402 0.3634 0.1583; 0.4145 0.3603 0.4102; 0.3367 0.3599 0.6589; 0.4129 0.3646 0.9067; 0.3950 0.6188 0.1401; 0.3535 0.6162 0.3890; 0.3973 0.6166 0.6384; 0.3419 0.6234 0.8913; 0.3442 0.8656 0.1618; 0.4163 0.8591 0.4088; 0.3382 0.8633 0.6558; 0.4122 0.8654 0.9089; 0.6435 0.1358 0.1386; 0.6024 0.1348 0.3888; 0.6418 0.1339 0.6384; 0.6029 0.1358 0.8882; 0.5869 0.3919 0.1609; 0.6619 0.3897 0.4095; 0.5885 0.3878 0.6589; 0.6622 0.3904 0.9119; 0.6432 0.6350 0.1382; 0.6036 0.6341 0.3891; 0.6447 0.6329 0.6393; 0.5988 0.6326 0.8897; 0.5928 0.8886 0.1603; 0.6642 0.8909 0.4118; 0.5899 0.8897 0.6622; 0.6636 0.8903 0.9098; 0.8958 0.1137 0.1386; 0.8508 0.1171 0.3916; 0.8931 0.1170 0.6392; 0.8521 0.1133 0.8893; 0.8344 0.3572 0.1590; 0.9130 0.3609 0.4090; 0.8373 0.3610 0.6573; 0.9133 0.3580 0.9065; 0.8940 0.6155 0.1407; 0.8538 0.6167 0.3901; 0.8983 0.6162 0.6401; 0.8522 0.6180 0.8916; 0.8404 0.8606 0.1601; 0.9169 0.8609 0.4066; 0.8381 0.8627 0.6596; 0.9154 0.8574 0.9146"}}, "run_times": ["tighter r²SCAN+rVV10 relaxations of the phases in our DFT code, 6 runs (95 atoms): 46 to 128 s each on 8 vCPUs (AMD EPYC, Intel Xeon).", "one route's r²SCAN+rVV10 relaxations and elastic bands in our DFT code, with starts and steps from PET-MAD, 4 runs (95 atoms): 1,704 to 3,539 s each on 8 vCPUs (AMD EPYC, Intel Xeon).", "a search for paths with PET-MAD, and its r²SCAN+rVV10 saddles in our DFT code, 2 runs (95 atoms): 3,865 to 4,982 s each on 16 vCPUs (Intel Xeon).", "r²SCAN+rVV10 single points in our DFT code, with a search for lower electronic states and Bader charges (95 atoms): 5,072 s on 8 vCPUs (Intel Xeon).", "the phases, bands and saddle relaxed again in r²SCAN, in our DFT code, with steps from PET-MAD (95 atoms): 7,015 s on 8 vCPUs (AMD EPYC 9755).", "tighter r²SCAN relaxations of the phases in our DFT code (95 atoms): 321 s on 8 vCPUs (AMD EPYC 9755).", "r²SCAN single points in our DFT code, with a search for lower electronic states (95 atoms): 866 s on 8 vCPUs (AMD EPYC 9755).", "the phases, bands and saddle relaxed again in PBEsol, in our DFT code, with steps from PET-MAD (95 atoms): 3,302 s on 8 vCPUs (Intel Xeon).", "tighter PBEsol relaxations of the phases in our DFT code (95 atoms): 321 s on 8 vCPUs (Intel Xeon).", "PBEsol single points in our DFT code, with a search for lower electronic states (95 atoms): 290 s on 8 vCPUs (Intel Xeon).", "the phases, bands and saddle relaxed again in LDA, in our DFT code, with steps from PET-MAD (95 atoms): 6,217 s on 8 vCPUs (Intel Xeon).", "tighter LDA relaxations of the phases in our DFT code (95 atoms): 330 s on 8 vCPUs (Intel Xeon).", "LDA single points in our DFT code, with a search for lower electronic states (95 atoms): 191 s on 8 vCPUs (AMD EPYC 9755).", "HSE06 single points in our DFT code, with a search for lower electronic states (95 atoms): 70 s on one H100.", "r²SCAN+rVV10 single points in our DFT code, with a search for lower electronic states and Berry phases (95 atoms): 1,648 s on 8 vCPUs (AMD EPYC).", "r²SCAN single points in our DFT code, with a search for lower electronic states and Berry phases (95 atoms): 2,382 s on 8 vCPUs (AMD EPYC 9755).", "PBEsol single points in our DFT code, with a search for lower electronic states and Berry phases (95 atoms): 1,438 s on 8 vCPUs (Intel Xeon).", "LDA single points in our DFT code, with a search for lower electronic states and Berry phases (95 atoms): 540 s on 8 vCPUs (AMD EPYC 9755)."]}